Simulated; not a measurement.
{"formula": "Bi6TiO8(PO4)2", "space_group": "C2", "property": "piezoelectric response", "method": {"name": "r²SCAN, from the Berry phases and stresses of strained cells, the Born charges and the vibrations at Γ, at 0 K", "program": "dft", "known_error": "In our tests of r²SCAN on three crystals like wurtzite, d₃₃ was 2 to 20% from the measured one, and a soft crystal's coefficients, or those whose electrons' and atoms' parts largely cancel, can be much further off."}, "notes": ["The coefficients are the independent ones of one domain, in Voigt's notation, with x along a and y in the plane of a and b. e is for a held strain, and d for a free crystal. Both change sign in the inverted crystal.", "The values leave out spin–orbit coupling."], "structure": {"cell": {"a": 15.32, "b": 5.401, "c": 11.311, "beta": 132.47}, "sites": [["Bi", "4c", 0.0108, 0, 0.6779], ["Bi", "4c", 0.161, 0.4523, 0.9857], ["Bi", "4c", 0.1615, 0.4982, 0.6524], ["Ti", "2a", 0, 0.0185, 0], ["P", "4c", 0.1421, 0.5344, 0.2712], ["O", "2b", 0, 0.254, 0.5], ["O", "2b", 0, 0.7428, 0.5], ["O", "4c", 0.0671, 0.5187, 0.3156], ["O", "4c", 0.0878, 0.0715, 0.9439], ["O", "4c", 0.1017, 0.7726, 0.1633], ["O", "4c", 0.1143, 0.3101, 0.1638], ["O", "4c", 0.1681, 0.2652, 0.8178], ["O", "4c", 0.1725, 0.7612, 0.8224], ["O", "4c", 0.2253, 0.0567, 0.5912]], "relaxed_in": "r²SCAN", "starting_structure": "a calculated one from the Materials Project"}, "values": {"largest_longitudinal_e_C_per_m2": 2.97, "largest_longitudinal_d_pC_per_N": 20.2, "largest_shear_d_pC_per_N": 32.2, "size_of_hydrostatic_d_pC_per_N": 26.7, "largest_longitudinal_g_mV_m_per_N": 53.5, "largest_thickness_coupling_k2_percent": 15.2, "largest_shear_thickness_coupling_k2_percent": 8.4, "largest_clamped_film_e31f_C_per_m2": 1.14, "largest_harvesting_figure_GPa": 3.8, "e_C_per_m2": {"e14": 0.2, "e16": -0.01, "e21": -1.14, "e22": -2.97, "e23": -1.33, "e25": -0.46, "e34": -1.08, "e36": -0.5}, "d_pC_per_N": {"d14": 5.5, "d16": -0.4, "d21": -4.4, "d22": -17.7, "d23": -4.5, "d25": -6.8, "d34": -30.5, "d36": -19.9}, "elastic_constants_GPa": {"C11": 94.7, "C12": 26.0, "C13": 38.5, "C22": 153, "C23": 26.7, "C33": 133, "C44": 35.5, "C55": 41.7, "C66": 25.7, "C15": 13.6, "C25": 3.4, "C35": 12.0, "C46": -0.4}}, "ground_state": {"method": "r²SCAN", "program": "dft", "energy_above_hull_meV_per_atom": 0, "magnetic_order": "none"}, "notes_on_the_results": {"notes": ["The longitudinal e is largest in size along b, at −2.97 C/m². Of that, +0.16 comes from the electrons with the atoms held, and −3.13 from the atoms' shifts.", "A plate's most nearly longitudinal thickness vibration has a coupling k² of up to 15.2%, with the plate's normal along b. Along it, the static permittivity with the cell held is 36.3, and the stiffness against stretching is 153 GPa. A shear thickness vibration's k² is up to 8.4%, with the normal along (x, y, z) = (0.35, 0.00, 0.94). Its motion is along (x, y, z) = (0.00, 1.00, 0.00), with an e of 1.04 C/m² in size and a stiffness at zero field of 34.0 GPa. The static permittivity along that normal is 39.6.", "In a film that its substrate holds in the plane, the transverse coefficient e₃₁,f, which is the charge on its faces for a stretch in the plane, is up to 1.14 C/m² in size, with the film's normal along (x, y, z) = (−0.73, 0.55, 0.41). With that normal, e₃₁,f is −1.14 C/m² for a stretch along (x, y, z) = (0.68, 0.57, 0.46), against −0.09 for one across that. Of the −1.14, −0.08 comes from the electrons with the atoms held, and −1.06 from the atoms' shifts. The harvesting figure e₃₁,f²/ε is up to 3.8 GPa, with the normal along (x, y, z) = (−0.79, 0.52, 0.33), where e₃₁,f is 1.12 C/m² in size and the film's relative permittivity is 37.1.", "In size, the largest longitudinal d is 20.2 pC/N, along (x, y, z) = (0.19, 0.79, 0.59). The largest voltage coefficient g of a plate with electrodes on its faces, which is d over the free crystal's permittivity, both along its normal, is 53.5 mV m/N, along (x, y, z) = (0.37, 0.75, 0.55). The largest shear coefficient of any cut is 32.2 pC/N in size, with the field along (x, y, z) = (0.22, 0.00, 0.98), and the shear in a plane that contains the field. The hydrostatic coefficient, which is the polarisation that an equal pressure on all sides gives, is 26.7 pC/N in size. For a field along the polar axis, in whichever sense gives the larger result, the least of the three principal strain coefficients is 1.0 pC/N, so the crystal swells in every direction.", "The remaining notes are on the crystal's structure and ground state.", "Without spin–orbit coupling, a wide gap in r²SCAN of an oxide of Bi is typically within about 10% of the measured edge of absorption."]}, "run_times": {"this_property": ["r²SCAN DFPT Γ-point phonons, permittivity and Born charges with their ground state (25 atoms, 24 k-points, further k-points of its own for the field's response): 84 s on 16 vCPUs (AMD EPYC).", "r²SCAN DFPT Γ-point phonons with their ground state (25 atoms, 120 k-points): 3.5 min on 16 vCPUs (AMD EPYC).", "r²SCAN single point with Berry-phase polarisation, 9 runs (25 atoms, 5×5×5 k-mesh): 17 to 34 s each on 16 vCPUs, summing to 3.8 min.", "Together these used 2.3 vCPU-hours."]}}